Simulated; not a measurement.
{"reaction": "GaHCl2 → GaCl2 + H", "what": "Loss of H from dichlorohydridogallium as a radical, in the gas", "about": "Each species is calculated as one uncharged molecule in vacuum, in its lowest form found, whatever its form in a real solid, liquid or vapour. Molecules are chosen to fill series, and some have never been made.", "series": ["Loss of H from MHCl2 as a radical, in the gas", "Loss of X from GaCl2X as a radical, in the gas", "Loss of H from GaHZ2 as a radical, in the gas", "Loss of H from GaHₙCl₃₋ₙ as a radical, in the gas"], "method": {"program": "The DFT code, in Gaussian basis sets, with all electrons and scalar relativity (X2C).", "structures": "Shapes, conformers and spins were searched with the learned potential OrbMol-v2. The lowest few of each spin were then relaxed in PBE0-D3(BJ), which also gave the harmonic vibrations. That used x2c-TZVPPall on C and H, and the energies' basis on other atoms.", "energies": "Single points on those structures, each with a search for lower electronic states, in x2c-TZVPPall (quadruple zeta from K on) with added diffuse functions, and with no counterpoise correction. Open shells are unrestricted, and so is a singlet where that lowers it. Each species has the spin that is lowest in ωB97M-V, which is the main method. ωB97M(2) is a double hybrid.", "CCSD(T)": "On restricted Hartree–Fock orbitals, in x2c-TZVPPall, plus MP2's change on going to x2c-QZVPPall with added diffuse functions. Hf to Hg instead have cc-pwCVTZ-PP and cc-pwCVQZ-PP, with core potentials. The valence is correlated, with any shells just under it, and the rest is frozen. It isn't extrapolated to a complete basis.", "thermal_terms": "An ideal gas at 1 bar, of rigid rotors with PBE0-D3(BJ)'s unscaled harmonic vibrations. The entropy of modes under about 100 cm⁻¹ is damped by Grimme's formula. Only one conformer counts, so entropies and free energies of floppy molecules are rough. All the methods share these terms, and the spin–orbit shift.", "charges_and_bond_orders": "Intrinsic charges and spin populations come from the DFT code's own form of intrinsic atomic orbitals, and bond orders are Wiberg–Mayer indices in similar orbitals.", "spin_orbit_coupling": "Only degenerate radicals' first-order lowering is counted, from their PBE0 orbitals, or for a free atom from the DFT code's built-in PBE atom."}, "check_against_measurements": "This reaction counts as unchecked, as the check had too few cases like it. On 36 measured main-group bond enthalpies (nearly all to H, halogens or alkyls, and none of them to Ga or In), ωB97M-V is off by a mean of 10 kJ/mol (3.1%), and passes the marks that were set beforehand.", "check_of_the_search": "Of 139 random reactions that were searched again, with 2.5 times the effort and other random starts, 0 of 263 species and 2 of 32 saddles came out over 4 kJ/mol lower. The largest fall in a barrier was 41 kJ/mol (13%). The reaction enthalpies moved by a mean of 0.1 kJ/mol (0.04%). That leaves out 1 whose repeat hadn't ended.", "products_less_reactants": {"enthalpy_at_298_K_kJ_per_mol": {"ωB97M-V": 324.3, "PBE0-D3(BJ)": 310.5, "r²SCAN-D4": 314.1, "ωB97M(2)": 327.1, "CCSD(T)": 330.9}, "agreement": "The 5 values agree on its sign. They span 20 kJ/mol, or 6% of ωB97M-V's.", "its_parts_kJ_per_mol": {"ωB97M-V electronic energy": 338.2, "spin–orbit shift": 0.0, "PBE0-D3(BJ) zero-point energy": -19.3, "heating to 298 K": 5.4}, "PBE0-D3(BJ)_entropy_at_298_K_J_per_mol_K": 117, "ωB97M-V_Gibbs_energy_at_1_bar_kJ_per_mol": {"298 K": 289, "500 K": 265, "700 K": 241}, "D3(BJ)_dispersion's_part_of_PBE0's_value_kJ_per_mol": 1.0}, "the_broken_bond_in_PBE0-D3(BJ)": {"ligand": "H", "distances_Å": {"Ga–H": 1.528}, "bond_order": 0.89, "relaxed_force_constant_N_per_m": 253, "ligand's_intrinsic_charge_e": -0.14, "ligand's_Bader_charge_e": -0.3, "electronic_energy_to_part_the_unrelaxed_fragments_kJ_per_mol": 326, "their_relaxation_afterwards_kJ_per_mol": {"the rest": -2, "the ligand": 0}}, "ceilings_on_the_rate": {"method": "A rough ceiling, as no path was searched: the equilibrium constant, times the rate at which the two products would rejoin if every collision of hard spheres 5 Å across did so, and at most kT/h. A barrier to rejoining, a change of spin or the need to line up makes the real rate lower, perhaps by powers of ten. It's the forward rate alone, in the high-pressure limit, so a small molecule at a reactor's pressure can be far slower, and a surface far faster. The rates aren't checked against measurements, and an error of 10 kJ/mol changes one 8-fold at 300 °C. The methods share their entropies, whose error can be tenfold too, and isn't in the spread.", "200 °C": {"log10_of_the_rate_per_s": {"ωB97M-V": -19.1, "PBE0-D3(BJ)": -17.6, "r²SCAN-D4": -17.9, "ωB97M(2)": -19.4, "CCSD(T)": -19.8}, "spread_across_methods_in_powers_of_ten": 2.3, "in_ωB97M-V": {"set_by": "the products' parting", "ΔH_kJ_per_mol": 326, "log10_of_the_prefactor_of_exp(−ΔH/RT)_per_s": 16.9}}, "300 °C": {"log10_of_the_rate_per_s": {"ωB97M-V": -12.8, "PBE0-D3(BJ)": -11.6, "r²SCAN-D4": -11.9, "ωB97M(2)": -13.1, "CCSD(T)": -13.4}, "spread_across_methods_in_powers_of_ten": 1.9, "in_ωB97M-V": {"set_by": "the products' parting", "ΔH_kJ_per_mol": 326, "log10_of_the_prefactor_of_exp(−ΔH/RT)_per_s": 16.9}}, "400 °C": {"log10_of_the_rate_per_s": {"ωB97M-V": -8.5, "PBE0-D3(BJ)": -7.4, "r²SCAN-D4": -7.7, "ωB97M(2)": -8.7, "CCSD(T)": -9.0}, "spread_across_methods_in_powers_of_ten": 1.6, "in_ωB97M-V": {"set_by": "the products' parting", "ΔH_kJ_per_mol": 327, "log10_of_the_prefactor_of_exp(−ΔH/RT)_per_s": 16.9}}}, "species": [{"species": "GaHCl2", "name": "dichlorohydridogallium", "formula": "HCl2Ga", "spin": "singlet", "starts_relaxed": {"by the learned potential": 16, "by DFT, until clearly higher": 3}, "in_PBE0-D3(BJ)": {"bonds_to_the_centre": [{"ligand": "H", "count": 1, "distances_Å": {"Ga–H": 1.528}, "bond_order": 0.89, "relaxed_force_constant_N_per_m": 253, "ligand's_intrinsic_charge_e": -0.14}, {"ligand": "Cl", "count": 2, "distances_Å": {"Ga–Cl": 2.119}, "bond_order": 1.0, "relaxed_force_constant_N_per_m": 253, "ligand's_intrinsic_charge_e": -0.31}], "angles_degrees": {"Cl–Ga–Cl": [115], "Cl–Ga–H": [122]}, "centre's_charge_e": {"intrinsic": 0.76, "Bader": 1.45}, "dipole_moment_D": 1.77, "highest_filled_level_eV": -9.17, "orbital_gap_eV": 7.42, "zero_point_energy_kJ_per_mol": 24.7, "entropy_at_298_K_J_per_mol_K": 300, "strongest_harmonic_infrared_bands_[cm⁻¹,km/mol]": [[135, 7], [412, 23], [440, 158], [607, 68], [2084, 72]], "atoms_Å": "Ga 0.000 0.000 0.000; H 0.403 -0.931 -1.143; Cl -0.056 2.107 -0.217; Cl -0.547 -0.722 1.916"}}, {"species": "GaCl2", "name": "gallium dichloride", "formula": "Cl2Ga", "spin": "doublet", "⟨S²⟩_in_ωB97M-V": 0.754, "starts_relaxed": {"by the learned potential": 8, "by DFT, until clearly higher": 3}, "in_PBE0-D3(BJ)": {"bonds_to_the_centre": [{"ligand": "Cl", "count": 2, "distances_Å": {"Ga–Cl": 2.154}, "bond_order": 1.04, "relaxed_force_constant_N_per_m": 208, "ligand's_intrinsic_charge_e": -0.29}], "angles_degrees": {"Cl–Ga–Cl": [119]}, "centre's_charge_e": {"intrinsic": 0.58, "Bader": 1.1}, "centre's_intrinsic_spin_population": 0.69, "dipole_moment_D": 1.74, "highest_filled_level_eV": -7.15, "orbital_gap_eV": 2.98, "zero_point_energy_kJ_per_mol": 5.3, "entropy_at_298_K_J_per_mol_K": 302, "strongest_harmonic_infrared_bands_[cm⁻¹,km/mol]": [[113, 4], [363, 22], [412, 102]], "atoms_Å": "Ga 0.000 0.000 0.000; Cl -2.016 -0.518 0.554; Cl 1.107 -1.304 -1.309"}}, {"species": "H", "name": "hydrogen atom", "formula": "H", "smiles": "[H]", "spin": "doublet", "⟨S²⟩_in_ωB97M-V": 0.75}], "run_times": ["search over shapes, conformers and spins, with the learned potential OrbMol-v2, 2 runs (3 to 4 atoms): 12 to 16 s each on 4 vCPUs (AMD EPYC).", "PBE0-D3(BJ) relaxations and vibrations, in the DFT code, 3 runs (1 to 4 atoms): 4 to 82 s each on 4 vCPUs (AMD EPYC, Intel Xeon).", "single points in four functionals, with PBE0's charges and bond orders, in the DFT code, 3 runs (1 to 4 atoms): 7 to 36 s each on 4 vCPUs (AMD EPYC, Intel Xeon).", "CCSD(T) in a triple-zeta basis, and MP2 in a quadruple-zeta one, in the DFT code (4 atoms): 11 s on 8 vCPUs (AMD EPYC).", "CCSD(T) in a triple-zeta basis, and MP2 in a quadruple-zeta one, in the DFT code, 2 runs (1 to 3 atoms): 2 to 15 s each on 4 vCPUs (AMD EPYC).", "PBE0-D3(BJ) single points of the two unrelaxed fragments, in the DFT code (3 atoms): 5 s on 4 vCPUs (AMD EPYC)."]}